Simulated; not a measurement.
{"formula": "Cs2HgFeBr6", "space_group": "I4/mmm", "property": "band gap", "method": {"name": "HSE06, without phonons or spin–orbit coupling, but for the values that name the coupling", "program": "dft", "known_error": "In our tests on 44 magnetic insulators of 3d metals, HSE06 missed the measured gap, mostly an edge of absorption, by 0.7 eV on average, and was usually too wide."}, "notes": ["The least direct gap is taken within one spin.", "HSE06's band edges were sought on its k-mesh, at points where the ground state's bands lie at or near their edges, and where its own levels pointed to a narrower gap. So a place that symmetry doesn't fix is usually taken from those bands, and is only rough.", "That is with the moments along c, and is only an estimate, since a magnet's band edges may be other states in the two methods.", "Coordinates of k are in the reciprocal axes of the conventional cell.", "The remaining notes are on the crystal's structure and ground state.", "r²SCAN+U+rVV10 can choose the wrong magnetic order, or give one to a crystal that really has none."], "structure": {"cell": {"a": 7.835, "c": 10.999}, "sites": [["Cs", "4d", 0, 0.5, 0.25], ["Hg", "2a", 0, 0, 0], ["Fe", "2b", 0, 0, 0.5], ["Br", "4e", 0, 0, 0.2294], ["Br", "8h", 0.2723, 0.2723, 0]], "relaxed_in": "r²SCAN+U+rVV10 (U = 2.5 eV on Fe)", "starting_structure": "a calculated one from the Open Quantum Materials Database"}, "values": {"band_gap_eV": 1.86, "gap_type": "between opposite spins", "valence_top_at": "near k = (0, 0, 0.33)", "conduction_bottom_at": "Γ", "least_direct_gap_eV": 2.07, "least_direct_gap_at": "Γ", "band_gap_with_spin_orbit_eV": 1.87, "sizes_of_the_largest_moments_within_atomic_spheres_μB": {"Fe": 3.61}}, "ground_state": {"method": "r²SCAN+U+rVV10", "program": "dft", "energy_above_hull_meV_per_atom": 40, "band_gap_eV": 1.4, "band_gap_with_spin_orbit_eV": 1.41, "magnetic_order": "ferromagnetic"}, "notes_on_the_results": {"notes": ["The valence top is in the minority spin, and the conduction bottom in the other.", "At their nearest, the two edges' k-points lie 0.19 Å⁻¹ apart.", "The gap with spin–orbit coupling is HSE06's, plus the 0.01 eV that the coupling adds to the gap in r²SCAN+U+rVV10 on this structure."]}, "run_times": {"this_property": ["HSE06 single point with band energies, 2 runs (10 atoms, 3×3×3 k-mesh, bands at 6 k-points, spin-polarised): 17 to 25 s each on 16 vCPUs.", "PBEsol+U single point, 2 runs (10 atoms, 2×2×2 k-mesh, spin-polarised): 4 s each on 4 vCPUs (AMD EPYC).", "PBEsol+U search for the lowest filling of the orbitals (10 atoms, 2×2×2 k-mesh, spin-polarised, light settings): 10 s on 4 vCPUs (AMD EPYC).", "Together these used 12 vCPU-minutes."]}}